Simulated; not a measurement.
{"material": "Mo₂S₃ on SiGe(001)", "family": "metallic compounds on silicon and germanium", "design": {"semiconductor": "SiGe", "face": "(001)", "contact": "Mo2S3"}, "name": "Mo₂S₃ on SiGe(001)", "semiconductor": "SiGe", "semiconductor_face": "(001)", "contact": "Mo2S3", "contact_structure": "relaxed from COD 1527605", "contact_space_group": "P2_1/m", "spin": "none, so any magnetic order is left out", "terminating_element": null, "segregated_element": null, "method": "Periodic cells of alternating semiconductor and contact, each with two interfaces and its own orientation of the contact, which takes the strain. The learned potential PET-MAD chose each cell's endings and arrangement. Our DFT code then relaxed all but the semiconductor's middle in r²SCAN (PAW, 480 eV). A barrier joins r²SCAN's Fermi level to the bulk's HSE06 band edges through the electrostatic potential in that middle, with spin–orbit coupling in the valence edge. It and the interface energy are means of the cell's two interfaces. The interface energy is against the bulk semiconductor and the strained contact, whose strain energy is the learned potential's, at the chemical potentials given, which are in the middle of any range that is left free, and against the pure element for any added atoms. That with no reservoir has each cell at the potentials that favour it least, of those that the two crystals allow. A relaxation has settled once its forces are under 0.12 eV/Å and the next step promises under 0.03 eV, or once they are under 0.35 eV/Å and two steps have gained under 0.03 eV.", "check_against_measurements": {"summary": "This method failed its comparison with measurements on such contacts. Against published barriers of 12 compound contacts on Si and Ge, half of them sputtered nitrides and most with one reading, it was 0.30 eV off (root mean square). The difference between two contacts was 0.36 eV off, which is worse than the 0.26 eV of predicting none, and had the right sign in only 7 of 18 pairs that differ by 0.2 eV or more. Three of the nitrides, including the worst miss, had an amorphous layer at the interface, which the calculation lacks, but it fails without them too. SiGe and interface energies are unchecked. So these values are this method's, and aren't known to be a real contact's.", "properties": {}}, "notes": ["with one cell, the barrier is that of the arrangement found, and another search could give a different one", "every interface is clean and at 0 K; the search lets the outer 3 to 4 Å of each crystal mix, which for a reactive metal can take up most or all of the contact, as that may be only 11 Å thick", "the search is short and can miss the lowest arrangement, and the barriers have no image lowering or band bending", "the k-mesh is shifted to leave out the zone's centre, so states at a band's very edge aren't sampled; a negative barrier means that the Fermi level lies in the band, and its size is rough", "VASP supplied the band edges' small steps from the k-mesh to the true extrema, and the spin–orbit shift", "SiGe is an ordered crystal, which stands for the alloy with equal parts"], "caution": "Some of these results are doubtful; see the notes after them.", "electron_barrier_eV": 0.53, "hole_barrier_eV": 0.51, "hse06_band_gap_eV": 1.03, "interface_energy_J_per_m2": 0.5, "interface_energy_with_no_reservoir_J_per_m2": 1.15, "values_are": "means over the cells", "cells_without_a_result": 0, "barrier_standard_error_eV": 0.41, "barrier_standard_error_is": "from the difference between a cell's two interfaces", "chemical_potentials_against_the_elements_eV": {"Si": 0.01, "Ge": 0.01, "Mo": -1.02, "S": -0.68}, "cells": [{"contact_face": "(001)", "contact_strains_percent": [1.0, -3.5], "area_angstrom2": 76.9, "formula": "Ge40Mo32S57Si44", "electron_barrier_eV": 0.53, "hole_barrier_eV": 0.51, "interface_energy_J_per_m2": 0.5, "rough_electron_barriers_at_the_semiconductors_upper_and_lower_faces_from_the_field_in_its_middle_eV": [0.93, 0.12], "k_mesh": [4, 4, 1], "largest_force_eV_per_angstrom": 0.105, "relaxation_settled": true, "thickest_mixed_layer_angstrom": 0.3, "contact_atoms": 89, "contact_atoms_over_3.6_angstrom_from_the_semiconductors": 71, "structure_from_the_learned_potential": {"lattice_angstrom": [[3.921, 7.841, 0.0], [-7.841, 3.921, 0.0], [1.183, -3.349, 43.151]], "species": ["S", "S", "S", "S", "Mo", "Mo", "Mo", "Mo", "Mo", "Mo", "Mo", "Mo", "S", "S", "S", "S", "S", "S", "S", "S", "Si", "Si", "S", "Si", "Si", "Ge", "Ge", "Ge", "Ge", "Ge", "Si", "Si", "Si", "Si", "Si", "Ge", "Ge", "Ge", "Ge", "Ge", "Si", "Si", "Si", "Si", "Si", "Ge", "Ge", "Ge", "Ge", "Ge", "Si", "Si", "Si", "Si", "Si", "Ge", "Ge", "Ge", "Ge", "Ge", "Si", "Si", "Si", "Si", "Si", "Ge", "Ge", "Ge", "Ge", "Ge", "Si", "Si", "Si", "Si", "Si", "Ge", "Ge", "Ge", "Ge", "Ge", "Si", "Si", "Si", "Si", "Si", "Ge", "Ge", "Ge", "Ge", "Ge", "Si", "Si", "Si", "Si", "Si", "Ge", "Ge", "Ge", "Ge", "Ge", "Si", "Si", "Si", "Si", "S", "Si", "S", "S", "S", "S", "S", "S", "S", "Mo", "Mo", "Mo", "Mo", "S", "S", "S", "S", "S", "S", "S", "S", "Mo", "Mo", "Mo", "Mo", "S", "S", "S", "S", "S", "S", "S", "S", "Mo", "Mo", "Mo", "Mo", "Mo", "Mo", "Mo", "Mo", "S", "S", "S", "S", "S", "S", "S", "S", "Mo", "Mo", "Mo", "Mo", "S", "S", "S", "S", "S", "S", "S", "S", "Mo", "Mo", "Mo", "Mo", "S", "S", "S", "S"], "cartesian_positions_angstrom": [[0.691, 8.644, -16.784], [-2.319, 7.63, -16.684], [-5.206, 6.659, -16.697], [-0.289, 1.754, -16.666], [-3.861, 3.056, -15.434], [2.004, 5.054, -15.357], [-3.146, 9.877, -15.324], [-1.229, 4.035, -15.332], [-0.234, 6.839, -15.268], [2.439, 7.772, -15.286], [-6.089, 4.84, -15.254], [-3.38, 5.788, -15.244], [-1.096, 9.095, -14.26], [-2.098, 2.142, -14.084], [0.772, 3.317, -14.043], [-4.044, 7.982, -13.972], [-3.587, 11.554, -13.726], [-1.583, 5.66, -13.68], [-4.431, 4.418, -13.654], [1.403, 6.487, -13.616], [0.862, 3.951, -11.88], [-4.581, 7.865, -11.782], [-0.215, 7.863, -11.533], [-7.105, 3.869, -11.535], [-4.724, 3.874, -11.527], [0.118, 2.045, -10.515], [-3.999, 5.904, -10.448], [0.055, 5.888, -10.441], [-3.918, 9.743, -10.402], [-0.047, 9.74, -10.322], [-1.975, 5.834, -9.129], [-1.886, 1.998, -9.134], [1.982, 5.942, -8.999], [-5.884, 5.923, -8.951], [-2.0, 9.733, -8.938], [-1.966, 3.916, -7.681], [1.986, 7.912, -7.656], [-1.959, 7.752, -7.63], [-5.897, 3.914, -7.608], [1.961, 3.971, -7.594], [0.013, 7.841, -6.258], [-3.916, 3.913, -6.253], [-3.913, 7.833, -6.232], [-0.005, 0.01, -6.23], [-0.019, 3.932, -6.247], [-3.921, 1.96, -4.852], [-3.921, 5.881, -4.852], [-3.921, 9.802, -4.852], [0.0, 1.96, -4.852], [0.0, 5.881, -4.852], [1.96, 5.881, -3.465], [-1.96, 1.96, -3.465], [-1.96, 5.881, -3.465], [-1.96, 9.802, -3.465], [-5.881, 5.881, -3.465], [1.96, 7.841, -2.079], [-1.96, 3.921, -2.079], [-1.96, 7.841, -2.079], [-5.881, 3.921, -2.079], [1.96, 3.921, -2.079], [-3.921, 7.841, -0.693], [0.0, 0.0, -0.693], [0.0, 3.921, -0.693], [0.0, 7.841, -0.693], [-3.921, 3.921, -0.693], [-3.921, 9.802, 0.693], [0.0, 1.96, 0.693], [0.0, 5.881, 0.693], [-3.921, 1.96, 0.693], [-3.921, 5.881, 0.693], [-1.96, 5.881, 2.079], [-1.96, 9.802, 2.079], [-5.881, 5.881, 2.079], [1.96, 5.881, 2.079], [-1.96, 1.96, 2.079], [-1.96, 7.841, 3.465], [-5.881, 3.921, 3.465], [1.96, 3.921, 3.465], [1.96, 7.841, 3.465], [-1.96, 3.921, 3.465], [0.0, 3.921, 4.852], [0.0, 7.841, 4.852], [-3.921, 3.921, 4.852], [-3.921, 7.841, 4.852], [0.0, 0.0, 4.852], [-0.048, 5.861, 6.241], [-3.853, 1.958, 6.285], [-3.939, 5.883, 6.218], [-3.97, 9.81, 6.194], [0.08, 1.965, 6.278], [-2.011, 9.908, 7.538], [-2.023, 5.838, 7.63], [1.908, 5.872, 7.617], [-5.813, 5.815, 7.714], [-1.824, 1.896, 7.746], [-1.974, 7.899, 8.817], [-5.716, 7.872, 9.004], [-2.246, 3.885, 9.054], [-6.225, 3.887, 9.106], [1.866, 7.713, 9.124], [-0.188, 8.578, 10.154], [-4.221, 3.121, 10.234], [-3.716, 8.183, 10.365], [0.799, 4.018, 10.939], [-1.208, 4.556, 10.951], [2.757, 7.037, 11.266], [-3.158, 9.997, 11.535], [-3.635, 6.804, 11.999], [-1.612, 1.188, 12.03], [-6.634, 6.175, 12.082], [-0.59, 7.928, 12.177], [-4.023, 3.493, 12.284], [1.568, 5.508, 12.316], [-2.585, 8.289, 13.641], [0.652, 9.382, 13.767], [-5.239, 7.429, 13.761], [-0.58, 2.389, 13.808], [-1.783, 6.355, 14.628], [-4.698, 5.442, 14.801], [0.222, 0.442, 14.698], [1.175, 7.398, 14.862], [-1.395, 10.017, 14.841], [0.589, 4.153, 14.923], [-4.279, 9.138, 15.039], [-2.337, 3.25, 15.105], [-3.536, 7.147, 15.979], [-6.655, 6.096, 15.963], [-0.837, 8.063, 15.915], [-1.569, 1.241, 16.024], [-2.934, 5.055, 17.556], [-5.901, 4.106, 17.442], [-0.041, 6.074, 17.442], [2.953, 6.999, 17.559], [-2.412, 8.41, 17.84], [-5.381, 7.452, 17.813], [0.49, 9.403, 17.81], [-0.45, 2.526, 17.869], [-1.137, 4.858, 19.111], [-4.26, 3.787, 19.099], [1.609, 5.747, 19.094], [-3.086, 10.737, 19.109], [-3.537, 6.502, 19.283], [-6.276, 5.61, 19.244], [-0.401, 7.566, 19.251], [-1.579, 0.618, 19.275], [-2.266, 2.983, 20.51], [-1.234, 9.783, 20.533], [0.726, 3.909, 20.538], [-4.226, 8.866, 20.505], [-1.718, 6.33, 20.824], [-4.671, 5.262, 20.912], [1.213, 7.219, 20.91], [0.245, 0.45, 20.816], [-0.965, 4.315, 22.375], [-4.095, 3.254, 22.436], [1.788, 5.217, 22.445], [-2.92, 10.193, 22.374], [-2.337, 8.127, 23.258], [-5.313, 7.183, 23.419], [0.569, 9.137, 23.405], [-0.375, 2.249, 23.258], [-2.911, 4.958, 23.591], [-5.885, 4.005, 23.742], [-0.008, 5.97, 23.741], [2.98, 6.916, 23.597], [-4.118, 8.885, 24.573], [0.574, 3.899, 24.629], [-1.381, 9.774, 24.622], [-2.164, 3.004, 24.553], [-3.552, 6.863, 26.122], [-6.5, 5.806, 26.245], [-0.65, 7.773, 26.218], [-1.598, 1.021, 26.092]]}, "structure_relaxed_in_r2scan": {"lattice_angstrom": [[3.921, 7.841, 0.0], [-7.841, 3.921, 0.0], [1.137, -3.245, 43.034]], "species": ["S", "S", "S", "S", "Mo", "Mo", "Mo", "Mo", "Mo", "Mo", "Mo", "Mo", "S", "S", "S", "S", "S", "S", "S", "S", "Si", "Si", "S", "Si", "Si", "Ge", "Ge", "Ge", "Ge", "Ge", "Si", "Si", "Si", "Si", "Si", "Ge", "Ge", "Ge", "Ge", "Ge", "Si", "Si", "Si", "Si", "Si", "Ge", "Ge", "Ge", "Ge", "Ge", "Si", "Si", "Si", "Si", "Si", "Ge", "Ge", "Ge", "Ge", "Ge", "Si", "Si", "Si", "Si", "Si", "Ge", "Ge", "Ge", "Ge", "Ge", "Si", "Si", "Si", "Si", "Si", "Ge", "Ge", "Ge", "Ge", "Ge", "Si", "Si", "Si", "Si", "Si", "Ge", "Ge", "Ge", "Ge", "Ge", "Si", "Si", "Si", "Si", "Si", "Ge", "Ge", "Ge", "Ge", "Ge", "Si", "Si", "Si", "Si", "S", "Si", "S", "S", "S", "S", "S", "S", "S", "Mo", "Mo", "Mo", "Mo", "S", "S", "S", "S", "S", "S", "S", "S", "Mo", "Mo", "Mo", "Mo", "S", "S", "S", "S", "S", "S", "S", "S", "Mo", "Mo", "Mo", "Mo", "Mo", "Mo", "Mo", "Mo", "S", "S", "S", "S", "S", "S", "S", "S", "Mo", "Mo", "Mo", "Mo", "S", "S", "S", "S", "S", "S", "S", "S", "Mo", "Mo", "Mo", "Mo", "S", "S", "S", "S"], "cartesian_positions_angstrom": [[0.687, 8.648, -16.714], [-2.326, 7.632, -16.63], [-5.207, 6.689, -16.617], [-0.298, 1.773, -16.608], [-3.844, 3.048, -15.388], [2.006, 5.064, -15.318], [-3.156, 9.896, -15.261], [-1.225, 4.052, -15.281], [-0.218, 6.864, -15.228], [2.402, 7.792, -15.219], [-6.094, 4.864, -15.231], [-3.404, 5.781, -15.21], [-1.11, 9.112, -14.21], [-2.11, 2.155, -14.007], [0.777, 3.328, -13.955], [-4.046, 7.976, -13.908], [-3.592, 11.594, -13.704], [-1.62, 5.682, -13.644], [-4.456, 4.418, -13.623], [1.407, 6.487, -13.558], [0.87, 3.939, -11.826], [-4.557, 7.871, -11.739], [-0.409, 7.837, -11.493], [-7.115, 3.888, -11.525], [-4.715, 3.877, -11.503], [0.12, 2.044, -10.476], [-3.986, 5.902, -10.419], [0.052, 5.874, -10.422], [-3.893, 9.752, -10.387], [-0.041, 9.721, -10.328], [-1.963, 5.822, -9.098], [-1.892, 1.983, -9.112], [1.989, 5.938, -8.997], [-5.876, 5.919, -8.926], [-1.978, 9.742, -8.922], [-1.975, 3.905, -7.664], [1.981, 7.897, -7.643], [-1.952, 7.757, -7.622], [-5.897, 3.916, -7.596], [1.959, 3.971, -7.594], [0.012, 7.84, -6.247], [-3.918, 3.91, -6.242], [-3.913, 7.834, -6.23], [-0.007, 0.008, -6.224], [-0.019, 3.93, -6.244], [-3.921, 1.96, -4.852], [-3.921, 5.881, -4.852], [-3.921, 9.802, -4.852], [0.0, 1.96, -4.852], [0.0, 5.881, -4.852], [1.96, 5.881, -3.465], [-1.96, 1.96, -3.465], [-1.96, 5.881, -3.465], [-1.96, 9.802, -3.465], [-5.881, 5.881, -3.465], [1.96, 7.841, -2.079], [-1.96, 3.921, -2.079], [-1.96, 7.841, -2.079], [-5.881, 3.921, -2.079], [1.96, 3.921, -2.079], [-3.921, 7.841, -0.693], [0.0, 0.0, -0.693], [0.0, 3.921, -0.693], [0.0, 7.841, -0.693], [-3.921, 3.921, -0.693], [-3.921, 9.802, 0.693], [0.0, 1.96, 0.693], [0.0, 5.881, 0.693], [-3.921, 1.96, 0.693], [-3.921, 5.881, 0.693], [-1.96, 5.881, 2.079], [-1.96, 9.802, 2.079], [-5.881, 5.881, 2.079], [1.96, 5.881, 2.079], [-1.96, 1.96, 2.079], [-1.96, 7.841, 3.465], [-5.881, 3.921, 3.465], [1.96, 3.921, 3.465], [1.96, 7.841, 3.465], [-1.96, 3.921, 3.465], [0.0, 3.921, 4.852], [0.0, 7.841, 4.852], [-3.921, 3.921, 4.852], [-3.921, 7.841, 4.852], [0.0, 0.0, 4.852], [-0.035, 5.858, 6.231], [-3.867, 1.956, 6.292], [-3.928, 5.883, 6.208], [-3.957, 9.807, 6.189], [0.081, 1.962, 6.272], [-2.019, 9.89, 7.547], [-2.01, 5.827, 7.607], [1.924, 5.861, 7.595], [-5.799, 5.797, 7.692], [-1.824, 1.897, 7.734], [-1.952, 7.868, 8.818], [-5.716, 7.852, 8.98], [-2.252, 3.888, 9.037], [-6.181, 3.881, 9.099], [1.866, 7.708, 9.102], [-0.177, 8.576, 10.161], [-4.196, 3.111, 10.242], [-3.714, 8.123, 10.339], [0.803, 4.038, 10.916], [-1.18, 4.641, 10.904], [2.793, 7.012, 11.217], [-3.131, 9.965, 11.503], [-3.627, 6.772, 11.994], [-1.616, 1.157, 11.974], [-6.632, 6.206, 12.079], [-0.578, 7.902, 12.17], [-3.988, 3.499, 12.286], [1.619, 5.507, 12.295], [-2.603, 8.28, 13.618], [0.68, 9.373, 13.741], [-5.192, 7.429, 13.75], [-0.647, 2.398, 13.747], [-1.782, 6.365, 14.618], [-4.705, 5.447, 14.831], [0.198, 0.483, 14.652], [1.18, 7.399, 14.872], [-1.397, 10.024, 14.813], [0.584, 4.159, 14.86], [-4.268, 9.144, 15.051], [-2.338, 3.24, 15.124], [-3.494, 7.172, 16.0], [-6.72, 6.119, 15.979], [-0.866, 8.081, 15.94], [-1.534, 1.266, 16.045], [-2.932, 5.073, 17.551], [-5.919, 4.12, 17.42], [-0.045, 6.081, 17.425], [2.953, 7.019, 17.555], [-2.422, 8.462, 17.844], [-5.384, 7.484, 17.81], [0.484, 9.436, 17.806], [-0.457, 2.579, 17.868], [-1.139, 4.891, 19.119], [-4.287, 3.826, 19.074], [1.59, 5.78, 19.077], [-3.097, 10.774, 19.117], [-3.555, 6.544, 19.255], [-6.271, 5.65, 19.21], [-0.394, 7.608, 19.212], [-1.598, 0.66, 19.252], [-2.292, 3.032, 20.483], [-1.223, 9.818, 20.508], [0.741, 3.938, 20.517], [-4.252, 8.915, 20.482], [-1.731, 6.412, 20.79], [-4.695, 5.314, 20.885], [1.186, 7.273, 20.886], [0.228, 0.534, 20.786], [-0.982, 4.393, 22.322], [-4.127, 3.278, 22.378], [1.757, 5.242, 22.388], [-2.94, 10.272, 22.317], [-2.379, 8.208, 23.217], [-5.342, 7.235, 23.439], [0.535, 9.191, 23.43], [-0.42, 2.328, 23.224], [-2.951, 5.047, 23.482], [-5.913, 4.066, 23.683], [-0.036, 6.027, 23.687], [2.938, 7.006, 23.49], [-4.153, 8.995, 24.534], [0.517, 3.966, 24.596], [-1.445, 9.843, 24.586], [-2.2, 3.114, 24.524], [-3.602, 6.994, 26.075], [-6.541, 5.896, 26.187], [-0.692, 7.852, 26.157], [-1.634, 1.116, 26.028]]}}], "notes_on_the_results": {"notes": ["at electron barriers under 0.13 eV the Fermi level is inside r²SCAN's own conduction band, whose electrons may hold the barrier up", "at hole barriers under 0.13 eV the Fermi level is inside r²SCAN's own valence band, whose holes may hold the barrier up", "the search could add or remove atoms at the chemical potentials given, as if from a reservoir, and the interface energy includes what that gained; had the two crystals been their only source, with pure elements left over, the same cells would give 1.15 J/m², or less if those elements reacted in turn"]}, "run_times": ["structure search with the learned potential PET-MAD (173 atoms): 892 s on 16 vCPUs (AMD EPYC).", "r²SCAN relaxation in our DFT code (173 atoms): 421 s on 16 vCPUs (AMD EPYC).", "r²SCAN single point in our DFT code (173 atoms): 1,324 s on 16 vCPUs (AMD EPYC)."]}